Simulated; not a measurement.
{"formula": "Ti3SnN2", "space_group": "P6_3/mmc", "property": "orbital make-up of the electronic states", "method": {"name": "r²SCAN, with Löwdin's projections of the states", "program": "our DFT code", "known_error": "In our tests on 61 crystals, our DFT code and VASP agreed within 0.05 eV on a centre and 1 point on a share nine times in ten, but another choice of orbitals often changes a share by 10 to 60% of itself, and typically moves a centre by 0.1 eV, or by 0.3 for an early metal's d and 0.7 for a metal's p."}, "notes": ["Our DFT code projects the states on free atoms' orbitals, made orthogonal by Löwdin's method, and our own script averages over energy, so counts and shares are approximate.", "A shell's centre is the mean energy of the middle 80% of its filled states, over all its element's atoms, and its marks are the means around their 10% and 90% points. Its count includes its share of the bonds, so a formally empty shell has one too.", "What a shell has below the lowest energy that is counted, as in the 2s bands of N, O and F, is left out, so its count can be short.", "Energies are from the Fermi level, and states are counted down to −12 eV, or −17 for Sn 5s. A shell may have gaps between its marks, so its centre is a mean and needn't be a level. Weight in a distant band can pull a mark far out, and the centre too.", "Densities of states are of both spins, and are converged to about 5%, except beside narrow peaks and in dips. Those at the Fermi level are averaged over about 0.1 eV, so beside a steep edge they take in its tail.", "The rest of the states lies in shells that aren't named, such as most elements' outer s, or in no orbital, as between the atoms. Most metals' empty p shells aren't projected on, so their neighbours' counts and shares take in part of that weight.", "These states are calculated without spin–orbit coupling, which would split Sn 5p."], "values": {"filled_shells": {"Ti 3d": {"electrons_per_atom": 2.7, "centre_eV": -3.04, "lower_mark_eV": -6.4, "upper_mark_eV": -0.3}, "Sn 5s": {"electrons_per_atom": 1.4, "centre_eV": -8.2, "lower_mark_eV": -11.6, "upper_mark_eV": -3.6}, "Sn 5p": {"electrons_per_atom": 2.8, "centre_eV": -4.18, "lower_mark_eV": -9.0, "upper_mark_eV": -1.8}, "N 2p": {"electrons_per_atom": 4.2, "centre_eV": -5.57, "lower_mark_eV": -6.9, "upper_mark_eV": -4.3}}, "states_at_the_fermi_level_per_eV_per_atom": 0.6, "mean_states_per_eV_per_atom_in_ranges_from_the_fermi_level": {"−1.5 to 0 eV": 0.36, "−0.3 to 0 eV": 0.63, "0 to 0.3 eV": 0.47, "0 to 1.5 eV": 0.73}, "shares_at_the_fermi_level_percent": {"Ti 3d": 80, "N 2p": 10, "Sn 5p": 5, "Sn 5s": 1, "the rest": 4}, "states_at_the_fermi_level_per_eV_per_atom_of_its_element": {"Ti 3d": 0.96, "Sn 5s": 0.053, "Sn 5p": 0.18, "N 2p": 0.17}}, "structure": {"cell": {"a": 3.064, "c": 18.628}, "sites": [["Ti", "2a", 0, 0, 0], ["Ti", "4f", "1/3", "2/3", 0.1253], ["Sn", "2b", 0, 0, 0.25], ["N", "4f", "1/3", "2/3", 0.5658]], "relaxed_in": "r²SCAN", "starting_structure": "a calculated one, made by putting other elements into a structure from the Materials Project or the Crystallography Open Database and relaxing it with the learned potential PET-OMat"}, "ground_state": {"method": "r²SCAN", "program": "our DFT code", "energy_above_hull_meV_per_atom": 33, "magnetic_order": "none"}, "notes_on_the_results": {"notes": ["Within 1.5 eV of the Fermi level the density of states, per eV and atom and averaged over about 0.1 eV, is highest (1.03) at +1.30 eV. Within 1.5 eV of the Fermi level it is lowest (0.22) at −1.35 eV."]}, "run_times": {"this_property": ["Our DFT code, r²SCAN single point with density of states (12 atoms, 507 k-points, 2,500-point k-mesh for the density of states): 13 s on 16 vCPUs (AMD EPYC)."]}}